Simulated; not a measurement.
{"formula": "C16H14FeN6S4", "space_group": "P-1", "property": "surface energy and band edges", "of": {"face": "(1 0 -1)", "termination": "S, with S (out of CS) at 0.63 Å, C (out of CS) at 1.37 Å, H at 1.73 Å, C at 1.88 Å and H3N at 2.29 Å beneath it as cut"}, "method": {"name": "r²SCAN+rVV10 on a slab, with HSE06 for the band edges that are marked so", "program": "dft", "known_error": "Magnets with a gap are untested, and on ten faces of other crystals ionisation energies were on average 0.8 eV too low in r²SCAN and 0.4 eV off in HSE06, and up to 1.7 and 1.1 too low."}, "notes": ["The slab was started in the crystal's magnetic order, and no other was tried at the face.", "The band edges are the crystal's own, and leave out the face's states in the gap.", "Layers, chains or molecules can stay where the learned potential left them, with forces under the limit, so the outer atoms' moves are unsure.", "The moments are sizes, for each element's outermost atoms, however deep those lie. Each is within a sphere whose radius is about 0.4 of its atom's shortest bond, so a change in that bond at the face changes the value by that alone.", "The cut isn't flat, but goes round some atoms.", "The cut breaks 2.2 Fe–S (2.63 Å) bonds per nm², for the two new faces together.", "The slab's atoms weren't shaken in DFT, so any distortion that orders the orbitals at the face may have been missed. In our tests with a U on six faces whose ions have a choice of orbitals, shaking lowered two surface energies, by 12 and 23%.", "The slab is bare and stoichiometric. A learned potential (PET-OMat) chose its cut and starting positions, from which r²SCAN+rVV10 relaxed it, with its middle held. A reconstruction may have been missed.", "The remaining notes are on the crystal's structure and ground state.", "Without a U, the gap in r²SCAN+rVV10 of a compound with moments on an open d shell can be several times too narrow.", "r²SCAN+rVV10 can choose the wrong magnetic order, or give one to a crystal that really has none."], "caution": "The crystal's structure or ground state is in some doubt; see the notes after the results.", "values": {"surface_energy_J_per_m2": 0.22, "ionisation_energy_eV": 5.05, "electron_affinity_eV": 4.46, "ionisation_energy_hse06_eV": 6.43, "electron_affinity_hse06_eV": 4.14, "gap_at_face_eV": 0.46, "filled_surface_states_above_valence_top_eV": 0.13, "tensile_surface_stress_averaged_over_directions_N_per_m": -0.1, "outer_atoms_move_out_from_slab_middle_A": {"S": -0.58}, "moment_within_spheres_of_topmost_atoms_μB": {"Fe": 3.28}, "their_moment_within_spheres_in_the_crystal_μB": {"Fe": 3.36}}, "structure": {"cell": {"a": 5.664, "b": 9.022, "c": 10.509, "alpha": 105.32, "beta": 102.64, "gamma": 102.81}, "sites": [["Fe", "1a", 0, 0, 0], ["C", "2i", 0.0233, 0.4214, 0.7926], ["C", "2i", 0.039, 0.9062, 0.7002], ["C", "2i", 0.1047, 0.4932, 0.2724], ["C", "2i", 0.3438, 0.801, 0.2887], ["C", "2i", 0.3608, 0.5633, 0.3479], ["C", "2i", 0.4153, 0.81, 0.9802], ["C", "2i", 0.4797, 0.7197, 0.3545], ["C", "2i", 0.498, 0.5243, 0.5761], ["N", "2i", 0.0426, 0.0403, 0.2093], ["N", "2i", 0.0988, 0.7288, 0.2178], ["N", "2i", 0.2527, 0.8648, 0.0012], ["H", "2i", 0.0036, 0.7935, 0.1709], ["H", "2i", 0.0052, 0.3722, 0.2639], ["H", "2i", 0.2211, 0.468, 0.8531], ["H", "2i", 0.3009, 0.4938, 0.5776], ["H", "2i", 0.3222, 0.2208, 0.5875], ["H", "2i", 0.4217, 0.9227, 0.2907], ["H", "2i", 0.4176, 0.3459, 0.3741], ["S", "2i", 0.1503, 0.8308, 0.5779], ["S", "2i", 0.359, 0.2668, 0.0504]], "relaxed_in": "r²SCAN+rVV10", "starting_structure": "a measured one from the Crystallography Open Database", "slab": {"atoms": 164, "thickness_A": 21.4, "surface_cell": {"a": 9.02, "b": 10.79, "gamma": 111.9}}}, "ground_state": {"method": "r²SCAN+rVV10", "program": "dft", "energy_above_hull_meV_per_atom": 221, "magnetic_order": "ferromagnetic", "kind_of_order_is_decided_in_this_method": false}, "notes_on_the_results": {"notes": ["The remaining notes are on the crystal's structure and ground state.", "The magnetic order is undecided, since the lowest states are too close to rank with confidence."]}, "run_times": {"this_property": ["The learned potential PET-OMat, first guess at the structure, which DFT may not use (41 atoms): 33 s on 4 vCPUs (AMD EPYC).", "The learned potential PET-OMat, screening and relaxations of candidate slabs, 6 runs: from 8 s (at most 96 atoms) to 17 min (at most 200 atoms, 10 faces) on 16 vCPUs, summing to 39 min.", "r²SCAN+rVV10 relaxation in a fixed cell, 8 runs (spin-polarised, cell with vacuum): from 2.9 min (82 atoms, 28 k-points, 7 steps) to 14 min (123 atoms, 28 k-points, 18 steps) on 16 vCPUs (AMD EPYC), summing to 45 min.", "r²SCAN+rVV10 single point, 17 runs (spin-polarised): from 23 s (41 atoms, 70 k-points) to 7.5 min (123 atoms, 60 k-points, cell with vacuum) on 16 vCPUs, summing to 39 min.", "r²SCAN+rVV10 single point with band energies, 5 runs (spin-polarised): from 16 s (41 atoms, 16 k-points, bands at 1 k-point) to 7.3 min (123 atoms, 50 k-points, bands at 22 k-points, cell with vacuum) on 16 vCPUs (AMD EPYC), summing to 17 min.", "HSE06 single point with band energies (41 atoms, 16 k-points, bands at 4 k-points, spin-polarised): 83 s on 16 vCPUs (AMD EPYC).", "HSE06 single point, 3 runs (spin-polarised, cell with vacuum): from 7.0 min to 16 min (both of those: 82 atoms, 8 k-points) on 16 vCPUs (AMD EPYC), summing to 32 min.", "Together these used 46 vCPU-hours.", "These runs were for 4 cuts of its faces together."]}}